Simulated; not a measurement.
{"what": "Modifying a surface, as before an etch: added H, on bare Mo(110)", "coverage": "9 H atoms in the cell, which is 10.7 per nm², or 3/4 for each (1×1) cell of the unreconstructed face", "series": "The coverage changes, through 1, 3, 4, 6, 9, 12, 18 and 24 in the cell.", "method": "Plane-wave PAW DFT in our DFT code, with a smooth cutoff centred on 570 eV, a shifted 4×4 mesh, a dipole correction, and Gaussian smearing of 0.2 eV, extrapolated to zero. Slabs and gases were relaxed in r²SCAN+rVV10. RPBE and rev-vdW-DF2 are single points on the r²SCAN+rVV10 structures and lattice, and of those only rev-vdW-DF2 has dispersion. The cell keeps the untreated lattice, so a modified layer can be strained. Energies have no zero-point, thermal or spin–orbit terms, and none is a barrier. Each slab's energy had a search for lower electronic states, spin-polarised ones included. Each gas is the lowest of a few shapes, in each functional's own lowest spin, which needn't be the measured ground state.", "starting_surface": "Mo₆₀, over 83.9 Å². The slab was cut from the bulk crystal, with 5 atomic layers. The lowest 2 are held at the bulk's places.", "search": "Basin hopping with short anneals, on the learned potentials PET-MAD-XS and PET-MAD-S (1.6), which have no spin, tried 11,520 structures, with the added atoms on the surface, in its bonds and beneath it. The lowest structures with other added elements were also tried here, first on a learned potential. The surface's own atoms could move, but none was added or lost. A structure didn't count if a molecule had come off (but for a hydride that hydrogen bonds hold), if two like added atoms had bonded, if one lay among the held atoms, or if it stood over 6 Å above the starting top. DFT calculated 16 of them and relaxed 9, with PET-MAD-S choosing the optimiser's steps. DFT ranked them without spin, apart from the few that had a search for lower states. The lowest in this cell needn't be the real surface's form, nor one that it can reach.", "known_errors": "This kind's check against measurements passed for structures, and missed for energies and levels. In r²SCAN+rVV10, 25 bond lengths of adatoms on metals, Si and Ge were off by a mean 1.3% (0.03 Å), and the commonest site was right in all 30 layers, though for I on Ni(100) the lowest structure was a rebuilt one, and not the measured overlayer. It overbound H, O, Cl and I on metals by a mean 12% of the bond to the free atom (0.41 eV in 14 cases, against a mark of 8%), and by 28% in the four with a halogen. On those 14, rev-vdW-DF2 erred by 12% and RPBE by 5%. They take the lowest calculated coverage, which can be below the measured one. In r²SCAN+rVV10, eight changes of a work function, ionisation energy or electron affinity were off by a mean 38% (0.51 eV, against a mark of 25%), and 11 of 12 measured signs were right. The largest error was 87% (2.6 eV), for O on diamond, where the search found a rebuilt layer that the real surface needn't have. Against nine measured enthalpies of reactions among main-group gases, the bare electronic energies were off by a mean 2% (0.16 eV) in r²SCAN+rVV10, 8% in RPBE, 5% in rev-vdW-DF2 and 2% in HSE06. Against four of tungsten's fluorides, which also lack spin–orbit coupling, r²SCAN+rVV10 overbound by a mean 7% (0.9 eV). Removal energies haven't been checked against measurements, and aren't etch rates. They can jump by several eV between coverages, with how well the hole heals. Of about 1,600 whose remaining atoms another calculation also reached, a fifth were over 10% lower with the rest in its lowest known form. RPBE's removal energies can be far below the others'. In one test each on Si, TiN and HfO₂, relaxing the slabs in RPBE at its own volume raised them by 1, 5 and 19% (up to 0.65 eV), which closed under a fifth of that difference. A second search, twice as hard and from another seed, ended over 0.05 eV a cell above or below the first in 3 of 78 plain overlayers, and in 33 of 76 rebuilt layers. Those 33 differed by a median 3% of the mean reaction energy (0.04 eV), and four by over 10%. On the same structures and one k-point, VASP differed from our DFT code by a mean 0.7% in both 173 reaction energies (0.01 eV) and 100 removal energies (0.03 eV). We relaxed two coverages of F on this face again in r²SCAN+rVV10, on a slab with two more free layers. That moved their mean energies from F₂ by under 1%, and their changes of the work function by at most 0.07 eV (3%).", "lowest_structure_in_r²SCAN+rVV10": "The added atoms lie on the surface, and break none of its back bonds.", "reaction_energies_eV (negative is downhill)": [{"reaction": "1/2 H₂(g) → H(surface)", "mean_from_the_starting_surface": {"r²SCAN+rVV10": -0.82, "RPBE": -0.58, "rev-vdW-DF2": -0.71}, "methods_on_its_sign": "they agree", "mean_from_6_to_9_in_the_cell": {"r²SCAN+rVV10": -0.79, "RPBE": -0.53, "rev-vdW-DF2": -0.67}}, {"reaction": "H(g) → H(surface)", "mean_from_the_starting_surface": {"r²SCAN+rVV10": -3.16, "RPBE": -2.87, "rev-vdW-DF2": -3.14}, "methods_on_its_sign": "they agree"}], "taking_off_an_atom": {"about": "The energy to take one atom of the surface into the gas, alone or with ligands from within 5 Å. PET-MAD-S ranked up to 12 unlike atoms that have enough within that reach, mostly with only their own and the nearest others, and DFT relaxed what the easiest of those left behind. That had no further search, so each value is an upper bound on its reaction's energy in this cell. A lone atom was taken from a modified site. Bonds and moves are net changes, since a like atom can drop into the hole. Only these products were tried.", "from_this_surface": [{"leaves_as": "Mo(g)", "its_unpaired_electrons_in_r²SCAN+rVV10": 6, "energy_eV": {"r²SCAN+rVV10": 7.55, "RPBE": 6.99, "rev-vdW-DF2": 8.23}, "methods_on_the_sign": "they agree", "bonds_cut": {"Mo–Mo": 6, "Mo–H": 2}, "atoms_tried": 3, "largest_move_of_the_rest_Å": 0.22}], "from_the_starting_surface": [{"leaves_as": "Mo(g)", "its_unpaired_electrons_in_r²SCAN+rVV10": 6, "energy_eV": {"r²SCAN+rVV10": 7.62, "RPBE": 7.07, "rev-vdW-DF2": 8.24}, "methods_on_the_sign": "they agree", "bonds_cut": {"Mo–Mo": 6}, "atoms_tried": 1, "largest_move_of_the_rest_Å": 0.08}]}, "the_modified_layer": {"about": "All in r²SCAN+rVV10, as means over each group. For the surface's own atoms, two numbers are the values before and after the modification. Bonds are judged by distance. A back bond joins two of the starting surface's atoms, other than H and terminal groups, and counts as broken once it's 25% longer or another atom has gone into it. ICOHP (more negative for a stronger covalent bond, and not a bond energy) and the bond order ICOBI come from our DFT code's own, still provisional projection, and compare only between bonds of the same elements. Bader's charges are left out where their basins are in doubt. Löwdin's depend on the projection, and show only trends.", "added_atoms": [{"atoms": "6 H, bonded to 3 Mo", "height_over_those_Å": 1.08, "Bader_charge_e": -0.48, "Löwdin_charge_e": -0.23, "H–Mo": {"length_Å": 1.986, "range_Å": [1.93, 2.05], "ICOHP_eV": -1.58, "ICOBI": 0.23}}, {"atoms": "3 H, bonded to 3 Mo", "height_over_those_Å": 1.06, "Bader_charge_e": -0.48, "Löwdin_charge_e": -0.23, "H–Mo": {"length_Å": 1.979, "range_Å": [1.91, 2.01], "ICOHP_eV": -1.59, "ICOBI": 0.23}}], "lowest_and_highest_added_atom_over_the_starting_top_Å": [1.11, 1.13], "mean_distance_to_the_nearest_like_added_atom_Å": {"H": 2.71}, "the_surface's_atoms": [{"atoms": "9 Mo, bonded to 2 H of the added atoms", "rise_Å": 0.04, "Bader_charge_e": [-0.07, 0.27], "change_of_Löwdin_charge_e": 0.16, "back_bonds_an_atom": {"before": 6.0, "kept": 6.0}, "kept_back_bonds": {"to": "Mo", "length_Å": [2.695, 2.706], "ICOHP_eV": [-2.27, -2.1], "ICOBI": [0.627, 0.565]}}, {"atoms": "3 Mo, bonded to 3 H of the added atoms", "rise_Å": 0.09, "Bader_charge_e": [-0.07, 0.41], "change_of_Löwdin_charge_e": 0.2, "back_bonds_an_atom": {"before": 6.0, "kept": 6.0}, "kept_back_bonds": {"to": "Mo", "length_Å": [2.695, 2.72], "ICOHP_eV": [-2.27, -1.98], "ICOBI": [0.627, 0.524]}}], "broken_back_bonds_in_the_cell": 0}, "levels_eV": {"work_function_before_and_after": {"r²SCAN+rVV10": [4.66, 4.68], "RPBE": [4.38, 4.48], "rev-vdW-DF2": [4.78, 4.85]}, "its_change": {"r²SCAN+rVV10": 0.02, "RPBE": 0.1, "rev-vdW-DF2": 0.08}}, "other_structures": {"others_that_r²SCAN+rVV10_relaxed_to_within_0.01_to_0.2_eV_a_cell": 6, "some_with_other_sites_or_bonds (which needn't be the next lowest)": [{"r²SCAN+rVV10_energy_above_this_one_eV_a_cell": 1.35, "added_atoms": "8 H bonded to 3 Mo; 1 H bonded to 4 Mo, with at least one of those over 0.6 Å above it. Broken bonds of the surface's own: 0."}]}, "structure": {"about": "Relaxed in r²SCAN+rVV10, in Cartesian Å, and without its 36 deepest atoms.", "cell": [[10.428, 0.0, 0.0], [-3.792, 8.044, 0.0], [0.0, 0.0, 28.0]], "added": ["H -1.67 7.26 11.94", "H 3.07 4.57 11.94", "H 7.81 1.89 11.94", "H 5.89 5.91 11.93", "H 4.95 0.54 11.93", "H 0.20 3.22 11.93", "H 5.44 3.21 11.92", "H -0.25 0.53 11.92", "H 0.70 5.89 11.92"], "others": ["Mo -0.94 1.98 10.89", "Mo 4.75 4.66 10.89", "Mo 0.01 7.35 10.89", "Mo 7.14 3.33 10.84", "Mo 1.45 0.65 10.84", "Mo 2.40 6.01 10.84", "Mo 5.21 7.34 10.84", "Mo -0.48 4.66 10.84", "Mo 4.26 1.98 10.84", "Mo -2.81 5.96 10.83", "Mo 6.67 0.60 10.83", "Mo 1.93 3.28 10.83", "Mo 5.69 2.68 8.69", "Mo 0.00 0.00 8.69", "Mo 0.95 5.36 8.69", "Mo 3.80 6.69 8.68", "Mo -1.89 4.01 8.68", "Mo 2.85 1.33 8.68", "Mo 8.06 1.33 8.67", "Mo 6.17 5.35 8.67", "Mo -1.41 6.69 8.67", "Mo 0.48 2.67 8.67", "Mo 3.33 4.01 8.67", "Mo 1.43 8.03 8.67"]}, "run_times": ["r²SCAN+rVV10 relaxation of the starting surface in our DFT code, with other functionals' single points (60 atoms): 2,404 s on 16 vCPUs (AMD EPYC).", "r²SCAN+rVV10 relaxations of a gas in our DFT code, with other functionals' single points, 3 runs (1 to 2 atoms): 29 to 924 s each on 8 vCPUs (AMD EPYC).", "relaxations with the treatment undone, on the learned potential PET-MAD-S (1.6): 27 s on 32 vCPUs (AMD EPYC).", "r²SCAN+rVV10 relaxations of the surfaces that products leave behind, in our DFT code, with other functionals' single points, 2 runs (59 to 68 atoms): 1,392 to 1,652 s each on 32 vCPUs (AMD EPYC).", "basin hopping on the learned potentials PET-MAD-XS and PET-MAD-S (1.6), 2 runs (69 atoms): 719 to 907 s each on 16 vCPUs (AMD EPYC, Intel Xeon).", "r²SCAN+rVV10 relaxations of a coverage's candidates in our DFT code, with other functionals' single points (69 atoms): 3,795 s on 32 vCPUs (AMD EPYC).", "relaxations with a learned potential, and not DFT (69 atoms): 1 s on one shared H100."]}